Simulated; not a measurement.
{"formula": "Ca2NiIrZn", "space_group": "Imm2", "property": "Mössbauer parameters", "of": {"nucleus": "193Ir"}, "method": {"name": "r²SCAN", "program": "dft", "known_error": "These runs use's own PAW data, which differ from the ground state's."}, "notes": ["Spin–orbit coupling is left out, which can move the gradients at and beside Ir. In our tests it moved some heavy elements' by next to nothing, and Bi's in Bi₂Se₃ by over half."], "values": {"sites": {"Ir": {"isomer_shift_mm_per_s": 1.62, "quadrupole_splitting_mm_per_s": -4.03, "Vzz_1e21_V_per_m2": -24.7, "asymmetry": 0.6, "Vzz_axis": "along c (towards a neighbouring Ni)"}}}, "structure": {"cell": {"a": 4.161, "b": 8.76, "c": 5.346}, "sites": [["Ca", "4d", 0, 0.2997, 0], ["Ni", "2a", 0, 0, 0.2635], ["Ir", "2a", 0, 0, 0.7241], ["Zn", "2b", 0, 0.5, 0.4985]], "relaxed_in": "r²SCAN", "starting_structure": "a calculated one from the Open Quantum Materials Database"}, "ground_state": {"method": "r²SCAN", "program": "dft", "energy_above_hull_meV_per_atom": 1, "magnetic_order": "none"}, "notes_on_the_results": {"notes": ["The parameters are for atoms at rest. Velocities are for the γ ray of 73 keV. The splitting has the sign of eQVzz, for the ground level's tabulated quadrupole moment Q of +751 mb (Stone, IAEA, INDC(NDS)-0833, 2021).", "By Löwdin's projections in the DFT code, Ir's d orbitals hold 8.42 electrons, and dxy + dx²−y² − (dxz + dyz)/2 − dz² is +0.16, with z along the axis of Vzz. These counts move charge from anions to cations, so they compare only between sites with like neighbours, and to about 0.03 electron. A positive imbalance makes Vzz more positive, but uneven p orbitals, which aren't counted, often outweigh it.", "The isomer shift is against Ir metal, from the density at the nucleus by a straight line that is fitted to the measured shifts of 7 sites. So few sites make the known error itself unsure, and five of them are complex ions, which we calculated in salts of our own choice."]}, "run_times": {"this_property": ["r²SCAN single point with electric field gradients (5 atoms, 4,000 k-points): 2.0 min on 4 vCPUs (Intel Xeon).", "r²SCAN single point with electric field gradients on a coarser k-mesh as a check (5 atoms, 1,920 k-points): 81 s on 4 vCPUs (Intel Xeon).", "r²SCAN single point (5 atoms, 864 k-points): 34 s on 4 vCPUs (AMD EPYC).", "Together these used 16 vCPU-minutes."]}}